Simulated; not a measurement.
{"formula": "Hf6Fe2N", "space_group": "P2_1/c", "property": "Bader charges", "method": {"name": "r²SCAN, with Bader's analysis of the density", "program": "our DFT code", "known_error": "In our tests on over 100 crystals, our DFT code's and VASP's mean charges of an element differed by 0.01 e in the median, and by about 0.3 e at most, in perchlorates, where our DFT code's match a calculation with all the electrons."}, "notes": ["Sites are numbered by element in the order of the structure's list, and are given only where an element's atoms differ by 0.05 e or more.", "A Bader charge is not an oxidation state: in a salt it's usually smaller, and in an alloy it also counts how the atoms share the space.", "Our own script averages the atoms' charges, and gives any maximum of the density on a bond between two like atoms of a non-metal or metalloid to those atoms.", "Electrons between the atoms, as in an electride, count as an atom's unless the density has a maximum there.", "The values leave out spin–orbit coupling.", "The remaining notes are on the crystal's structure and ground state.", "r²SCAN can give a metal moments that are too large, or that the real one lacks, and can choose the wrong order."], "structure": {"cell": {"a": 5.786, "b": 6.204, "c": 10.374, "beta": 122.34}, "sites": [["Hf", "4e", 0.1188, 0.0358, 0.2446], ["Hf", "4e", 0.2357, 0.6824, 0.0583], ["Hf", "4e", 0.3747, 0.1788, 0.0582], ["Fe", "4e", 0.3057, 0.099, 0.7601], ["N", "2a", 0, 0, 0]], "relaxed_in": "r²SCAN", "starting_structure": "a calculated one from the Alexandria database"}, "values": {"mean_charges_e": {"Hf": 1.06, "Fe": -2.2, "N": -1.96}, "charges_of_unlike_sites_e": {"Hf1": 1.09, "Hf2": 0.99, "Hf3": 1.1}, "mean_basin_volumes_Å3": {"Hf": 17.0, "Fe": 21.8, "N": 11.7}}, "ground_state": {"method": "r²SCAN", "program": "our DFT code", "energy_above_hull_meV_per_atom": 118, "magnetic_order": "antiferromagnetic"}, "run_times": {"this_property": ["Our DFT code, r²SCAN single point with Bader charges (36 atoms, 144 k-points, spin-polarised): 4.7 min on 16 vCPUs (Intel Xeon)."]}}